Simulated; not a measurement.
{"formula": "SrAu2SiS4", "space_group": "I222", "property": "relaxed structure and formation energy", "method": {"name": "r²SCAN+rVV10", "program": "our DFT code", "known_error": "On compounds with a large volume per atom in our tests, it missed measured formation enthalpies by 0.06 eV per atom and volumes by 1.7% on average. Its competing phases and elements may have used any of our builds. Put on one zero, their energies agreed within 0.13 meV per atom in nine of ten, but about one magnetic run in fifty ended in another state."}, "notes": ["The values with spin–orbit coupling rest on a further run, with no atom moved. All the others leave it out. In our tests on six compounds, our DFT code and VASP differed by 0.01 eV per atom on average in the coupling's effect on the formation energy.", "The hull is built from a list of measured and predicted phases of these elements, in the same method. Most of those were relaxed by a learned potential and then loosely by DFT, which in a few left the potential's cell as it was.", "In our tests the cohesive energies of 22 transition metals missed by 0.4 eV per atom on average, and a compound carries its elements' errors in proportion.", "Our list of phases has no other structure of this formula, so none was compared."], "caution": "Some of these results are doubtful; see the notes after them.", "structure": {"cell": {"a": 6.254, "b": 7.445, "c": 7.91}, "sites": [["Sr", "2a", 0, 0, 0], ["Au", "4h", 0.5, 0.3053, 0], ["Si", "2d", 0, 0.5, 0], ["S", "8k", 0.1901, 0.332, 0.838]], "relaxed_in": "r²SCAN+rVV10", "before_relaxation": {"source": "a calculated one from the Alexandria database", "space_group": "I222", "cell": {"a": 6.286, "b": 7.493, "c": 8.374}, "sites": [["Sr", "2a", 0, 0, 0], ["Au", "4h", 0.5, 0.3031, 0], ["Si", "2d", 0, 0.5, 0], ["S", "8k", 0.1886, 0.329, 0.8465]]}}, "values": {"formation_energy_eV_per_atom": -0.918, "energy_above_hull_meV_per_atom": 54, "cohesive_energy_eV_per_atom": 4.25, "band_gap_eV": 1.06, "gap_is_direct": false, "least_direct_gap_eV": 1.79, "density_g_per_cm3": 5.75, "volume_Å3_per_atom": 23.02, "magnetic_order": "none", "formation_energy_with_spin_orbit_eV_per_atom": -0.907, "band_gap_with_spin_orbit_eV": 1.0, "least_direct_gap_with_spin_orbit_eV": 1.72, "dimensions_of_bonding": 3, "is_polar": false, "nearest_neighbours_Å": {"Si–S": 2.15, "Au–S": 2.33, "Sr–S": 3.03}, "neighbours": {"Sr": "8 S (4 at 3.03 and 4 at 3.53 Å)", "Au": "4 S (2 at 2.33 and 2 at 3.10 Å, the nearest two 170° apart) and 1 Au at 2.90 Å [AuS₄, with angles of 83, 101, 141 and 170°; 2 more S at 3.56 Å]", "Si": "4 S at 2.15 Å [SiS₄ tetrahedron, angles 107 to 113°]", "S": "1 Si at 2.15 Å, 2 Au at 2.33 and 3.10 Å and 2 Sr at 3.03 and 3.53 Å"}, "shortest_distances_of_other_pairs_Å": {"Au–Si": 3.45, "Sr–Si": 3.72, "Sr–Au": 3.87}, "lowest_mixture_of_other_formulas": [{"formula": "SrSi2S5", "space_group": "I-42d", "share_of_atoms": 0.333, "formation_energy_eV_per_atom": -1.238, "structure_is_from": "our own calculations"}, {"formula": "Sr2SiS4", "space_group": "P2_1/m", "share_of_atoms": 0.292, "formation_energy_eV_per_atom": -1.84, "structure_is_from": "the Materials Project"}, {"formula": "AuS", "space_group": "C2/m", "share_of_atoms": 0.25, "formation_energy_eV_per_atom": -0.089, "structure_is_from": "our own calculations"}, {"formula": "Au", "share_of_atoms": 0.125}], "energy_above_that_mixture_meV_per_atom": 54}, "notes_on_the_results": {"notes": ["A learned potential took the relaxation's first steps, and DFT finished it. Its relaxation looked for no distortion of lower symmetry, except any that an order of spins or orbitals brings. A separate calculation of its harmonic phonons, in the same method, gave an imaginary mode. That may mean that the crystal would distort at 0 K. These values are for the structure as given.", "Through its 8 S, Sr shares edges with 8 Au and 2 Si, and corners with 8 Sr and 4 Si. Through its 4 S, Au shares edges with 4 Sr, and corners with 4 Au (Au–S–Au 140°) and 4 Si. Through its 4 S, Si shares edges with 2 Sr, and corners with 4 Sr and 8 Au.", "The strongest bonds, judged by their lengths, form a three-dimensional network, which would be layers without the Sr–S bonds of 3.53 Å or more.", "The formation energy is relative to fcc Sr (ferromagnetic in r²SCAN+rVV10, unlike the real metal; the moments lower that metal by about 8 meV per Sr atom), fcc Au, diamond Si and orthorhombic S₈.", "No moments survive from a start with parallel spins.", "The band gap is indirect, from the zone-boundary point k = (0, 0, 1) to Γ. The least direct gap lies at the zone-boundary point k = (0, 0, 1). Here k is in the reciprocal axes of the conventional cell.", "At its size, the gap in r²SCAN+rVV10 is typically 20 to 40% too narrow, by our tests, and can be under half the real one."]}, "run_times": {"relaxation_and_ground_state": ["The learned potential PET-MAD, first guess at the structure, which DFT may not use (8 atoms): 15 s on 4 vCPUs (AMD EPYC).", "Our DFT code, r²SCAN+rVV10 single point, 2 runs (8 atoms): 8 s (32 k-points) and 14 s (45 k-points, spin-polarised) on 4 vCPUs (AMD EPYC).", "Our DFT code, r²SCAN+rVV10 relaxation (8 atoms, 45 k-points, 7 steps): 20 s on 4 vCPUs (AMD EPYC).", "Our DFT code, r²SCAN+rVV10 relaxation (8 atoms, 6×6×6 k-mesh, 5 steps): 13 s on 16 vCPUs (AMD EPYC).", "Our DFT code, r²SCAN+rVV10 single point with band energies, 2 runs (8 atoms, 45 k-points): 9 s (bands at 8 k-points) and 19 s (bands at 75 k-points) on 4 vCPUs (AMD EPYC).", "Our DFT code, r²SCAN+rVV10+SOC single point with band energies (8 atoms, 32 k-points, bands at 11 k-points): 7 s on 16 vCPUs (AMD EPYC).", "Together these used 11 vCPU-minutes."]}}